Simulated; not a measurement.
{"formula": "Cu3NbS4", "space_group": "P-43m", "property": "an insulator's optical gap, which is its quasiparticle gap less the exciton's binding", "method": {"name": "G₀W₀ with the Bethe–Salpeter equation, starting from the crystal as relaxed in r²SCAN", "program": "dft", "as_run": ["Optical gap by G₀W₀ and the Bethe–Salpeter equation, in the DFT code, from r²SCAN's states on its structure from r²SCAN. Spin–orbit coupling, phonons and the ions' screening are left out."], "by_quantity": ["optical gap: G₀W₀ and the Bethe–Salpeter equation, for the lowest exciton, which may be dark or indirect; estimated for the indirect exciton, with the direct one at 2.76 eV"], "in_general": "The lowest singlet exciton's binding energy is taken off G₀W₀'s gap from r²SCAN. Spin–orbit coupling, phonons and the ions' screening are left out. The result missed 45 measured optical gaps above 3 eV by 0.4 eV on average, against HSE06's 0.8. It averaged 0.3 eV too low above 5 eV. Those tests extrapolated the basis, where this calculation takes the DFT code's correction for it, and their errors needn't hold where compact d or f levels form a band edge. The DFT code calculates the quasiparticle levels and solves the equation. Our own scripts extrapolate both in k-points, apply the DFT code's correction for the incomplete basis, subtract the binding from the gap, and use the Wannier–Mott formula for an exciton that is too wide.", "caveats": ["No parameter was fitted to measurement, but r²SCAN is G₀W₀'s usual start here because it came nearest to measured gaps in tests, which may have included this crystal."]}, "notes": ["Optical gap by G₀W₀ and the Bethe–Salpeter equation, in the DFT code, from r²SCAN's states on its structure from r²SCAN. Spin–orbit coupling, phonons and the ions' screening are left out."], "caution": "Some of these results are doubtful; see the notes after them.", "structure": {"cell": {"a": 5.485}, "sites": [["Cu", "3c", 0, 0.5, 0.5], ["Nb", "1b", 0.5, 0.5, 0.5], ["S", "4e", 0.2568, 0.2568, 0.2568]], "relaxed_in": "r²SCAN", "starting_structure": "a measured one from the Crystallography Open Database"}, "values": {"optical_gap_by_G₀W₀_and_the_Bethe–Salpeter_equation_in_eV": "2.33 (estimated for the indirect exciton, with the direct one at 2.76 eV)", "energy_of_the_lowest_direct_exciton_by_G₀W₀_and_the_Bethe–Salpeter_equation_in_eV": 2.76, "excess_of_the_least_direct_gap_over_the_band_gap_by_G₀W₀_before_the_exciton_in_eV": 0.43, "binding_energy_of_the_exciton_that_the_optical_gap_counts_in_eV": 0.44, "band_gap_by_G₀W₀_before_the_exciton_in_eV": 2.77, "is_found_to_have_a_dark_or_weak_lowest_exciton_with_no_bright_line_within_0.4_eV_(counted_as_no_if_its_brightness_isn't_calculated)": false}, "notes_on_the_results": {"notes": ["Band gap by G₀W₀: 2.77 eV, indirect, from R to X. The least direct gap is 3.20 eV, at X.", "On r²SCAN's bands, all moved by one shift, the equation binds the lowest singlet exciton by 0.46 eV below the least direct gap, with an electronic permittivity of 5.75 in the random-phase approximation, after numerical corrections to the 0.46 and 0.46 eV that meshes of 128 and 256 k-points give. On G₀W₀'s own levels, by a run on a coarse mesh, that becomes 0.44 eV.", "The lowest singlet (3 states alike) is dark, with an oscillator strength under 0.0001 per nm³. It sets the optical gap all the same, since it can still absorb a little, by itself or with a phonon. The first bright line lies about 179 meV above it.", "Optical gap: 2.33 eV, with a numerical error of about 0.25 eV. That error's share from the basis isn't measured for this crystal, but is taken as 40% of G₀W₀'s correction for it, and at least 0.25 eV. The optical gap is an estimate of the indirect exciton's energy. Only the direct exciton is calculated, which lies at 2.76 eV, and the indirect one is taken to be bound as strongly. A compact exciton gains less from an indirect gap, so the real edge may lie somewhat higher. Light makes an indirect exciton only with a phonon, so absorption begins weakly.", "The compact d levels of Cu converge very slowly with the basis in GW, so where they form a band edge, the gap rests on the DFT code's correction for that basis, and may be off by a few tenths of an eV."], "on_the_method": {"caveats": ["The optical gap is an estimate of the indirect exciton's energy.", "The compact d levels of Cu converge very slowly with the basis in GW, so where they form a band edge, the gap rests on the DFT code's correction for that basis, and may be off by a few tenths of an eV."], "uncertainty_of_the_calculation": {"optical gap": "0.25 eV"}}}, "run_times": {"this_calculation": ["G₀W₀@r²SCAN quasiparticle energies with their ground state, 2 runs (8 atoms, 422 bands, 100 eV screening cutoff): 22 s (16 k-points) and 26 s (32 k-points) on 4 vCPUs (AMD EPYC).", "G₀W₀@r²SCAN quasiparticle energies without the basis correction, with their ground state (8 atoms, 32 k-points, 422 bands, 100 eV screening cutoff): 30 s on 4 vCPUs (Intel Xeon).", "G₀W₀@r²SCAN quasiparticle energies with the basis correction, with their ground state (8 atoms, 32 k-points, 277 bands, 101 eV screening cutoff): 31 s on 4 vCPUs (Intel Xeon).", "r²SCAN single point with band energies, 4 runs (8 atoms): from 5 s (54 k-points, bands at 3 k-points) to 21 s (256 k-points, bands at 53 k-points) on 4 vCPUs, summing to 42 s.", "r²SCAN DFPT permittivity and Born charges with their ground state (8 atoms, 128 k-points, 128-point k-mesh for the field's response in a reduced basis, 432-point k-mesh for the sum of the electric susceptibility): 7.1 min on 4 vCPUs (AMD EPYC 7R43).", "BSE@r²SCAN singlet and triplet excitons with their ground state and RPA screening, 5 runs (8 atoms): from 8 s (32 k-points, 11 valence and 6 conduction bands, 133 empty bands in the screening, 50 eV screening cutoff) to 64 s (256 k-points, 11 valence and 6 conduction bands, 133 empty bands in the screening, 50 eV screening cutoff) on 16 vCPUs (AMD EPYC), summing to 2.2 min.", "BSE@G₀W₀@r²SCAN singlet exciton with its quasiparticle energies and ground state (8 atoms, 128 k-points, 11 valence and 6 conduction bands, 375 empty bands in the screening, 100 eV screening cutoff): 6.3 min on 16 vCPUs (AMD EPYC).", "Together these used 2.9 vCPU-hours."]}}